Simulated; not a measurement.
{"formula": "Cs3NaZn2F9", "space_group": "P-3m1", "property": "magnetic ground state among collinear orders", "method": {"name": "r²SCAN", "program": "dft", "known_error": "On oxides and halides that come out as metals without a U in our tests, it told rightly whether a magnet has a net moment or is an antiferromagnet in 25 of 44, and gave moments to 32 of 38 that have no magnetic order. Its competing phases and elements may have used any of our builds. Put on one zero, their energies agreed within 0.13 meV per atom in nine of ten, but about one magnetic run in fifty ended in another state."}, "notes": ["The moments are spins alone, and a site's is that within a sphere whose radius is about 0.4 of its atom's shortest bond.", "A label such as F1 counts that element's sites, in the structure's order.", "Without a U, r²SCAN can turn an insulating oxide or halide with moments into a metal.", "r²SCAN can give a metal moments that are too large, or that the real one lacks, and can choose the wrong order."], "caution": "Some of these results are doubtful; see the notes after them.", "values": {"magnetic_order": "ferromagnetic", "kind_of_order_is_decided_in_this_method": false, "net_moment_μB_per_formula_unit": 1.0, "magnetisation_T": 0.049, "site_moments_μB": {"Zn": 0.15, "F1": 0.09, "F2": 0.08}, "spin_polarisation_at_fermi_level_percent": -100, "whole_band_gap_of_the_insulating_spin_eV": 6.41, "list_of_orders": [{"order": "parallel spins", "energy_meV_per_magnetic_atom": 0}, {"order": "no moments", "energy_meV_per_magnetic_atom": 45}]}, "structure": {"cell": {"a": 6.061, "c": 7.48}, "sites": [["Cs", "1a", 0, 0, 0], ["Cs", "2d", "1/3", "2/3", 0.343], ["Na", "1b", 0, 0, 0.5], ["Zn", "2d", "1/3", "2/3", 0.8422], ["F", "3e", 0.5, 0, 0], ["F", "6i", 0.1801, 0.8199, 0.6929]], "relaxed_in": "r²SCAN", "starting_structure": "a calculated one from the Alexandria database"}, "ground_state": {"method": "r²SCAN", "program": "dft", "energy_above_hull_meV_per_atom": 13}, "notes_on_the_results": {"notes": ["By their coarse meshes of k-points, the list's energies can be several meV off.", "The polarisation is averaged over about 0.1 eV, and is negative since it favours the minority spin.", "The magnetic order is undecided, since a rougher run with opposed spins, which are slight within the atomic spheres, ended near or below parallel spins and wasn't followed up. The values are for the lowest of the other states. The pairs that F bridges at over 140° are Zn–F–Zn at 4.22 Å (180°).", "No state is clearly lower than this one, of those found from seven collinear starts. The list's distances and energies, per Zn, are from rougher runs with fewer k-points, on the structure relaxed from parallel spins. With the full k-points, and relaxed only where that promised a gain, the best other state lies 46 meV per Zn higher. One rougher run, whose opposed spins are slight within the atomic spheres, ended 1.1 meV per Zn above parallel spins, and isn't counted among the other states. So parallel spins may lead by less or not at all.", "The ground state's Fermi level lies about 0.1 eV below a gap of about 6.0 eV, with 1 hole between them for every 15 atoms. It is a half-metal, with its gap in the majority spin."]}}